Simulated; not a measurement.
{"formula": "BaSeO4", "space_group": "Pnma", "property": "point defect", "of": {"defect": "O vacancy", "site": ["O", "4c", 0.4018, 0.25, 0.911]}, "method": {"name": "r²SCAN supercell at one k-point, searched from several starting structures in PBEsol, corrected for its size, and set against HSE06's band edges", "program": "VASP 6.6.1, with our DFT code for the band edges and the permittivity, and pydefect 0.10.1 for the correction", "known_error": "Seven anion vacancies' levels were 0.6 eV from measured ones on average; formation energies were 0.5 eV off for Schottky and Frenkel pairs, nearly all in halides, and a like calculation of neutral oxygen vacancies was 0.8 eV off."}, "notes": ["The remaining notes are on the crystal's structure and ground state.", "The gap in r²SCAN is typically 20 to 30% too narrow, by our tests."], "caution": "Some of these results are doubtful; see the notes after them.", "structure": {"cell": {"a": 9.043, "b": 5.694, "c": 7.383}, "sites": [["Ba", "4c", 0.1819, 0.25, 0.1583], ["Se", "4c", 0.0649, 0.25, 0.6847], ["O", "4c", 0.2022, 0.25, 0.5388], ["O", "4c", 0.4018, 0.25, 0.911], ["O", "8d", 0.0808, 0.0158, 0.8157]], "relaxed_in": "r²SCAN", "starting_structure": "a measured one from the Crystallography Open Database"}, "values": {"stable_charges": null, "transition_levels": null, "formation_energy_with_fermi_level_at_valence_band_top_eV": null, "formation_energy_with_fermi_level_in_mid_gap_eV": null}, "ground_state": {"method": "r²SCAN", "program": "our DFT code", "energy_above_hull_meV_per_atom": 0, "magnetic_order": "none"}, "notes_on_the_results": {"notes": ["Charges from +2 to 0 were calculated, in a supercell of 96 atoms whose images lie 11.7 Å apart. There, at one mean-value k-point, away from Γ, VASP relaxed eight defect structures with PBEsol, and then, with r²SCAN, the best at each charge that the defect held. A relaxation stops, often at its first step in the second functional, once it is predicted to gain under 4 meV more in the first or 8 meV in the second, and that gain is counted. One that runs out of steps may have up to 50 meV left. The size correction (after Kumagai and Oba) uses a static permittivity of 9 to 34 by axis. Of three sites it is on the one that is lowest at a charge of +2, by 0.01 and 1.11 eV in PBEsol. Its other charges were started only there, and on another site its levels may differ.", "The band edges are HSE06's, by our DFT code, 6.2 eV apart. Aligned by the mean electrostatic potential, HSE06's valence-band top lies 0.84 eV below r²SCAN's, and its conduction-band bottom 0.48 eV above r²SCAN's, whose gap is 4.83 eV with the supercell's settings. Unless it is said below, a deep level stays put while those edges move, so its depth changes by that edge's shift.", "The defect's levels aren't settled, since the perfect crystal itself gains by the distortion that the defect sets off.", "What follows is what came out all the same, and none of it is settled. Started from the distortion around one of the defect's states, the perfect supercell falls by 0.12 eV in PBEsol, and each state's energy may hold a gain of that kind. As the Fermi level rises through the gap, the defect's charge goes from +2 to 0. (+2/0) lies 1.62 eV above the valence-band top and 4.54 eV below the conduction-band bottom. It takes more than one electron at once (negative U), and there the charge +1 lies 0.12 eV higher.", "At a charge of +2, one O atom nearby moves 2.4 Å, into the empty site (so that the vacancy is then on that atom's site), and then has 1 Se at 1.62 Å, while 2 other O atoms move 1.2 to 1.4 Å. At a charge of 0, its nearest Se (at first 1.64 Å away) moves about 0.35 Å inwards.", "Formation energy, not settled: 0.23 eV with the Fermi level in mid-gap (−3.00 eV at the valence-band top and 0.23 eV at the conduction-band bottom), with a chemical potential, counted from the element at 0 K, of −0.92 eV for O, in equilibrium with solid BaSeO₃ from the Materials Project. By these energies the crystal can't form from O₂ at 1000 K and 1 bar (−1.10 eV for O), so the growth that needs the least of that gas is taken, whether or not it is the best. Where the energy is below zero, the defect would form until it had moved the Fermi level.", "At a charge of +2 the defect can capture an electron from the conduction-band bottom, which frees 4.42 eV. Its luminescence isn't settled, since its levels aren't, so these numbers are only for information. The atoms then rearrange, by 14.7 amu^½ Å in mass-weighted distance, and give 3.06 eV to phonons, so the emission peaks at 1.35 eV. Of that relaxation, 0.46 eV is the correction for the cell's size, mostly for the ions' polarisation beyond it. The motion and its forces are only those within the cell. An atom moves by 1.5 Å or more, so that distance is too long if a like site lies nearer. By the forces that set off that motion, the phonons' mean energy is 39 meV, and so the Huang–Rhys factor is 78. That makes the band 0.81 eV wide at half its height in the cold, and 1.02 eV at 300 K. The two states' parabolas cross 0.15 eV up, which is the classical barrier to capture without light. Any error in HSE06's gap passes into these energies. This capture is at the level (+2/+1), 1.74 eV above the valence-band top and 4.42 eV below the conduction-band bottom. That isn't among the levels above, since the state at a charge of +1 misses being stable by 0.12 eV where it comes nearest. In that state, with one unpaired electron and 90% of the atoms' spin on three O and one Se, its nearest Se (at first 1.64 Å away) moves about 0.2 Å inwards.", "No run was made at a negative charge, since the search stops where PBEsol shows no level of the defect's own for more electrons, so such a state isn't ruled out.", "At a charge of +2 the vacancy has moved from the site that is named to a neighbouring one, which may be of another kind. Only the nearest neighbours are listed, so longer bonds may be left out."]}, "run_times": {"this_property": ["Our DFT code, r²SCAN single point (24 atoms, 24 k-points): 14 s on 4 vCPUs (AMD EPYC).", "Our DFT code, HSE06 single point with band energies (24 atoms, 18 k-points, bands at 3 k-points): 1.9 min on 16 vCPUs (AMD EPYC).", "Our DFT code, r²SCAN single point with band energies (24 atoms, 60 k-points, bands at 4 k-points): 15 s on 4 vCPUs (AMD EPYC).", "Our DFT code, r²SCAN DFPT Γ-point phonons, permittivity and Born charges with their ground state (24 atoms, 24 k-points, further k-points of its own for the field's response): 58 s on 16 vCPUs (AMD EPYC).", "pydefect, finite-size charge corrections, 10 runs: 2 to 4 s each on 4 vCPUs, summing to 24 s.", "Its runs, timed or not, include those on the perfect crystal, and any on an element, but not those behind its hull of competing phases."]}}